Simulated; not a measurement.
{"formula": "Cr5B2As", "space_group": "I4/mcm", "property": "magnetic ground state among collinear orders", "method": {"name": "r²SCAN", "program": "dft", "known_error": "On metals of V to Ni other than oxides and halides in our tests, it told rightly whether a magnet has a net moment or is an antiferromagnet in 82 of 96, made strong magnets' net moments 14% too large on average, and gave moments to 13 of 22 that have no magnetic order. Its competing phases and elements may have used any of our builds. Put on one zero, their energies agreed within 0.13 meV per atom in nine of ten, but about one magnetic run in fifty ended in another state."}, "notes": ["The moments are spins alone, and a site's is that within a sphere whose radius is about 0.4 of its atom's shortest bond.", "A label such as Cr1 counts that element's sites, in the structure's order.", "r²SCAN puts the magnetic metals Cr, Fe and Co too low in energy beside many of their compounds, so one that has been made can seem unstable, most of all where that element is among its competing phases.", "Plain r²SCAN's moments in the antiferromagnetic metals that we tested were about right where the measured ones are large, but 1 to 2 μB too high where those are about 2 μB or less. Plain r²SCAN also gives moments, small or large, to many metals that have no magnetic order."], "caution": "Some of these results are doubtful; see the notes after them.", "values": {"magnetic_order": "antiferromagnetic", "kind_of_order_is_decided_in_this_method": true, "net_moment_μB_per_formula_unit": 0.0, "site_moments_μB": {"Cr1": [1.83, -1.83], "Cr2": [1.82, -1.82], "B": [0.1, -0.1]}, "list_of_orders": [{"order": "the ground state's order (spins opposed in all of the Cr1–Cr2 pairs at 2.54 Å, all of the bridged Cr2–Cr2 pairs at 2.81 Å and none of the Cr1–Cr1 pairs at 4.02 Å)", "energy_meV_per_magnetic_atom": -9.0}, {"order": "spins opposed in all of the Cr1–Cr2 pairs at 2.54 Å, none of the bridged Cr2–Cr2 pairs at 2.81 Å and none of the Cr1–Cr1 pairs at 4.02 Å", "energy_meV_per_magnetic_atom": 0}, {"order": "spins opposed in half of the Cr1–Cr2 pairs at 2.54 Å, all of the bridged Cr2–Cr2 pairs at 2.81 Å and all of the Cr1–Cr1 pairs at 4.02 Å (0.5 to 1.7 μB on Cr)", "energy_meV_per_magnetic_atom": 25}]}, "structure": {"cell": {"a": 5.73, "c": 10.672}, "sites": [["Cr", "4c", 0, 0, 0], ["Cr", "16l", 0.1687, 0.6687, 0.1321], ["B", "8h", 0.3833, 0.8833, 0], ["As", "4a", 0, 0, 0.25]], "relaxed_in": "r²SCAN", "starting_structure": "a calculated one from the Open Quantum Materials Database"}, "ground_state": {"method": "r²SCAN", "program": "dft", "energy_above_hull_meV_per_atom": 107}, "notes_on_the_results": {"notes": ["By their coarse meshes of k-points, the list's energies can be several meV off.", "Spins are opposed in all of the Cr1–Cr2 pairs at 2.55 Å and in none of the Cr2–Cr2 pairs at 2.73 Å. The spins form alternating (001) layers, 1.4 to 2.5 Å apart.", "This is the lowest state found from 68 collinear starts. The list's distances and energies, per Cr, are from rougher runs with fewer k-points, on the structure relaxed from parallel spins. With the two compared states relaxed and with the full k-points, this state lies 12.9 meV per Cr below the state that parallel spins led to. Some spins of a parallel start turned over by themselves, so there is no relaxed parallel state to compare with. The list leaves out further states, from +35 up."]}}